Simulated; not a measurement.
{"formula": "Fr2NaVF6", "space_group": "C2/m", "property": "refractive index and optical absorption", "method": {"name": "r²SCAN+U by independent particles, moved to HSE06's gap, without excitons, local fields, phonons or spin–orbit coupling", "program": "dft", "known_error": "We have no test on magnets, and in our tests on 54 other crystals with direct gaps over 1.2 eV, it missed the refractive index measured below the gap by 3% on average."}, "notes": ["The onsets share the error of HSE06's gap. In our tests on 44 magnetic insulators of 3d metals, HSE06 missed the measured gap, mostly an edge of absorption, by 0.7 eV on average, and was usually too wide.", "Coordinates of k are in the reciprocal axes of the conventional cell.", "The remaining notes are on the crystal's structure and ground state.", "Nearly all the compounds of Fr from which the hull is built are copies of like elements' compounds, so a missing competing phase is likelier than usual.", "In our tests on five chlorides and bromides, the gap in r²SCAN with a U was up to 1.5 eV too narrow. We have tested no fluoride, whose gap may be several eV too narrow.", "r²SCAN+U can choose the wrong magnetic order, or give one to a crystal that really has none.", "With a U, an order of the d orbitals can distort a crystal far more than it really does."], "caution": "Some of these results are doubtful; see the notes after them.", "structure": {"cell": {"a": 11.055, "b": 6.356, "c": 10.873, "beta": 109.95}, "sites": [["Fr", "4i", 0.127, 0, 0.3831], ["Fr", "4i", 0.2836, 0, 0.8469], ["Na", "4i", 0.4031, 0, 0.2093], ["V", "2a", 0, 0, 0], ["V", "2d", 0, 0.5, 0.5], ["F", "4i", 0.1831, 0, 0.109], ["F", "4i", 0.3984, 0, 0.6168], ["F", "8j", 0.0379, 0.2206, 0.8921], ["F", "8j", 0.1087, 0.2897, 0.6157]], "relaxed_in": "r²SCAN+U (U = 1 eV on V)", "starting_structure": "a guess, made by putting other elements into another crystal's structure, with its cell estimated from like compounds, by learned potentials and a fit to DFT's volumes"}, "values": {"refractive_index_at_long_wavelengths": 1.54, "electronic_permittivity": 2.39, "refractive_index_at_589_nm": 1.55, "birefringence_at_long_wavelengths": 0.004, "birefringence_at_589_nm": 0.004, "abbe_number": 80, "onset_of_direct_absorption_at_1_per_μm_eV": 7.07, "onset_above_band_gap_eV": 3.49, "onset_of_direct_absorption_at_10_per_μm_eV": 7.56, "direct_absorption_at_589_nm_per_μm": 0, "efficiency_of_an_ideal_solar_cell_0.5_μm_thick_by_direct_absorption_percent": 0.1}, "ground_state": {"method": "r²SCAN+U", "program": "dft", "energy_above_hull_meV_per_atom": 0, "magnetic_order": "ferromagnetic", "kind_of_order_is_decided_in_this_method": false}, "notes_on_the_results": {"notes": ["Every transition is moved up by 1.83 eV, which makes the least direct gap 3.60 eV, as in HSE06. That is also its band gap, to within 0.02 eV.", "The transition across r²SCAN+U's least direct gap, at the zone-boundary point k = (0.5, 0.5, −0.5), is forbidden or nearly so: its Kane energy 2|p|²/m is under 0.01 eV. No transition at that point up to 3.0 eV higher has a mean Kane energy of 1 eV.", "Direct absorption that is under 1 per μm, but can still matter in a thick piece, begins at the least direct gap of 3.60 eV.", "The polarisations' onsets lie close together: their spread, from where one reaches 1 per μm to where all do, is 0.05 eV.", "Up to 11 eV, the mean ε₂, smoothed by 0.1 eV, has peaks of 0.56 at 7.6 eV, 0.50 at 8.9 eV and 2.9 at 10.7 eV.", "The shift exceeds the gap that it corrects, so the strength of the absorption near the edge is uncertain. Where that absorption is strong, the index is uncertain too, even at long wavelengths. In a magnet one shift for all transitions is crude, and those within an ion's own shell, which colour many such crystals, are missing.", "The remaining notes are on the crystal's structure and ground state.", "The crystal's structure is within 0.1 Å of space group R-3m.", "The crystal's relaxation began in space group R-3m with 20 atoms in the primitive cell, and didn't keep that symmetry.", "The magnetic order is undecided, since the lowest states are too close to rank with confidence."]}, "run_times": {"this_property": ["HSE06 single point with band energies (20 atoms, 18 k-points, bands at 4 k-points, spin-polarised): 55 s on 32 vCPUs (Intel Xeon).", "r²SCAN+U single point with independent-particle optics, 2 runs (20 atoms, 108 k-points, spin-polarised): 87 s (1 k-point for the optics, 41 empty bands) and 23 min (82 empty bands, k·p interpolation between the k-points) on 16 vCPUs (Intel Xeon).", "Together these used 6.9 vCPU-hours."]}}